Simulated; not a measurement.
{"material": "Mo₂C on Ga₂AsSb(001)", "family": "semiconductors under one contact", "design": {"semiconductor": "Ga2AsSb", "face": "(001)", "contact": "Mo2C"}, "name": "Mo₂C on Ga₂AsSb(001)", "semiconductor": "Ga2AsSb", "semiconductor_face": "(001)", "contact": "Mo2C", "contact_structure": "ζ-Fe₂N type", "contact_space_group": "Pbcn", "spin": "none, so any magnetic order is left out", "terminating_element": null, "segregated_element": null, "method": "Periodic cells of alternating semiconductor and contact, each with two interfaces and its own orientation of the contact, which takes the strain. The learned potential PET-MAD chose each cell's endings and arrangement. Our DFT code then relaxed all but the semiconductor's middle in r²SCAN (PAW, 480 eV). A barrier joins r²SCAN's Fermi level to the bulk's HSE06 band edges through the electrostatic potential in that middle, with spin–orbit coupling in the valence edge. It and the interface energy are means of the cell's two interfaces. The interface energy is against the bulk semiconductor and the strained contact, whose strain energy is the learned potential's, at the chemical potentials given, which are in the middle of any range that is left free, and against the pure element for any added atoms. That with no reservoir has each cell at the potentials that favour it least, of those that the two crystals allow with the difference between the two mixed elements held as given. A relaxation has settled once its forces are under 0.12 eV/Å and the next step promises under 0.03 eV, or once they are under 0.35 eV/Å and two steps have gained under 0.03 eV.", "check_against_measurements": {"summary": "The calculated electron barriers were compared with 84 published values, for cleanly laid metals and a few silicides on 16 semiconductors, and their difference between two semiconductors under one contact was 0.42 eV off (root mean square), or 0.38 eV without two partly finished cases. Diamond, SiC, GaN and ZnO were then set aside, as their barriers had been 0.6 to 1.2 eV off in separate checks of changing the contact, and on the other eleven it was 0.30 eV off, against 0.58 eV for predicting none, with barriers that were 0.16 eV too low on average, and nearly 0.4 eV on ZnS, ZnTe and CdTe. The difference between two contacts on one III–V crystal was worse than predicting none, and so was that between two nitrides or other such compounds on Si or Ge. On Ge, counting a later comparison, six of the seven contacts that were calculated under 0.35 eV measure 0.49 to 0.60. The ordered alloys, InAs, GaSb, AlSb, AlP, BP, BAs, BeTe, CdSe, the polar faces of CdS, compound contacts on any of these but Si and Ge, hole barriers, interface energies and the effect of changing the face are unchecked.", "properties": {"electron barrier": {"bar": "missed, with an error in a change of 0.42 eV, against a bar of 0.40 and 1.50 for predicting no change, once two partly finished cases are counted", "least_change_taken_as_resolved": "0.45 eV"}}, "failed": {"a barrier's change between two contacts on one III–V crystal": "an error in a change of 0.22 eV, against a bar of 0.40 and 0.17 for predicting no change", "a barrier's change between two nitrides or other such compounds on Si or Ge": "an error in a change of 0.36 eV, against a bar of 0.40 and 0.26 for predicting no change"}}, "notes": ["with one cell, the barrier is that of the arrangement found, and another search could give a different one", "arsenic's chemical potential is against its layers as r²SCAN relaxed them, which lie much further apart than in grey arsenic", "every interface is clean and at 0 K; the search lets the outer 3 to 4 Å of each crystal mix, which for a reactive metal can take up most or all of the contact, as that may be only 11 Å thick", "the search is short and can miss the lowest arrangement, and the barriers have no image lowering or band bending", "the k-mesh is shifted to leave out the zone's centre, so states at a band's very edge aren't sampled; a negative barrier means that the Fermi level lies in the band, and its size is rough", "VASP supplied the band edges' small steps from the k-mesh to the true extrema, and the spin–orbit shift", "the two mixed elements' chemical potentials differ as the energies of formation of GaAs and GaSb do, or as nearly as the contact allows", "Ga₂AsSb is an ordered crystal, which stands for the alloy with equal parts", "a parent compound's calculated gap is 0.2 to 0.4 eV too narrow, so this crystal's is probably narrower than the real alloy's"], "caution": "Some of these results are doubtful; see the notes after them.", "electron_barrier_eV": 0.18, "hole_barrier_eV": 0.24, "hse06_band_gap_eV": 0.41, "interface_energy_J_per_m2": 1.55, "interface_energy_with_no_reservoir_J_per_m2": 1.75, "values_are": "means over the cells", "cells_without_a_result": 0, "barrier_standard_error_eV": 0.21, "barrier_standard_error_is": "from the difference between a cell's two interfaces", "chemical_potentials_against_the_elements_eV": {"Ga": -0.2, "As": -0.63, "Sb": -0.2, "Mo": -0.13, "C": -0.26}, "cells": [{"contact_face": "(001)", "contact_strains_percent": [-2.4, -6.2], "area_angstrom2": 104.6, "formula": "C40As31Ga52Mo96Sb24", "electron_barrier_eV": 0.18, "hole_barrier_eV": 0.24, "interface_energy_J_per_m2": 1.55, "rough_electron_barriers_at_the_semiconductors_upper_and_lower_faces_from_the_field_in_its_middle_eV": [-0.04, 0.39], "depth_of_the_deepest_atom_whose_bonding_differs_from_the_bulks_angstrom": 5.9, "k_mesh": [4, 2, 1], "largest_force_eV_per_angstrom": 0.098, "relaxation_settled": true, "thickest_mixed_layer_angstrom": 0.0, "contact_atoms": 136, "contact_atoms_over_3.6_angstrom_from_the_semiconductors": 95, "structure_from_the_learned_potential": {"lattice_angstrom": [[4.176, 4.176, 0.0], [-12.527, 12.527, 0.0], [4.932, -5.122, 41.569]], "species": ["Mo", "Mo", "Mo", "Mo", "Mo", "Mo", "Mo", "Mo", "C", "C", "C", "C", "C", "C", "C", "C", "Mo", "Mo", "Mo", "Mo", "Mo", "Mo", "Mo", "Mo", "Mo", "Mo", "Mo", "Mo", "Mo", "Mo", "Mo", "Mo", "As", "As", "As", "Ga", "As", "As", "As", "As", "Ga", "Ga", "Ga", "Ga", "Ga", "Sb", "Sb", "Sb", "Sb", "Sb", "Sb", "Ga", "Ga", "Ga", "Ga", "Ga", "Ga", "As", "As", "As", "As", "As", "As", "Ga", "Ga", "Ga", "Ga", "Ga", "Ga", "Sb", "Sb", "Sb", "Sb", "Sb", "Sb", "Ga", "Ga", "Ga", "Ga", "Ga", "Ga", "As", "As", "As", "As", "As", "As", "Ga", "Ga", "Ga", "Ga", "Ga", "Ga", "Sb", "Sb", "Sb", "Sb", "Sb", "Sb", "Ga", "Ga", "Ga", "Ga", "Ga", "Ga", "As", "As", "As", "As", "As", "As", "Ga", "Ga", "Ga", "Ga", "Ga", "Ga", "Sb", "Sb", "Sb", "Sb", "Sb", "Sb", "Ga", "Ga", "Ga", "Ga", "Ga", "Ga", "Ga", "As", "As", "Ga", "As", "Ga", "As", "Ga", "As", "As", "Mo", "Mo", "Mo", "Mo", "Mo", "Mo", "Mo", "Mo", "Mo", "Mo", "Mo", "Mo", "Mo", "Mo", "Mo", "Mo", "C", "C", "C", "C", "C", "C", "C", "C", "Mo", "Mo", "Mo", "Mo", "Mo", "Mo", "Mo", "Mo", "Mo", "Mo", "Mo", "Mo", "Mo", "Mo", "Mo", "Mo", "C", "C", "C", "C", "C", "C", "C", "C", "Mo", "Mo", "Mo", "Mo", "Mo", "Mo", "Mo", "Mo", "Mo", "Mo", "Mo", "Mo", "Mo", "Mo", "Mo", "Mo", "C", "C", "C", "C", "C", "C", "C", "C", "Mo", "Mo", "Mo", "Mo", "Mo", "Mo", "Mo", "Mo", "Mo", "Mo", "Mo", "Mo", "Mo", "Mo", "Mo", "Mo", "C", "C", "C", "C", "C", "C", "C", "C", "Mo", "Mo", "Mo", "Mo", "Mo", "Mo", "Mo", "Mo"], "cartesian_positions_angstrom": [[0.275, 1.572, -17.461], [-6.945, 13.026, -17.449], [-9.106, 10.959, -17.461], [-0.694, 6.721, -17.44], [-3.845, 9.871, -17.45], [-5.961, 7.854, -17.435], [-2.848, 4.673, -17.429], [2.389, 3.582, -17.438], [-8.307, 16.424, -16.57], [-8.775, 12.788, -16.558], [-2.01, 10.201, -16.554], [-2.531, 6.495, -16.537], [1.14, 7.014, -16.471], [-5.114, 13.322, -16.474], [-5.666, 9.686, -16.475], [0.567, 3.362, -16.44], [-10.639, 12.563, -15.713], [-2.24, 8.349, -15.677], [-8.54, 14.603, -15.6], [-4.364, 6.281, -15.589], [-5.372, 11.514, -15.519], [-7.47, 9.432, -15.503], [0.862, 5.187, -15.531], [-1.257, 3.129, -15.459], [-7.937, 11.964, -14.854], [3.425, 4.712, -14.839], [0.25, 7.893, -14.8], [-2.823, 10.971, -14.812], [-5.998, 14.208, -14.78], [-1.73, 5.718, -14.786], [-4.82, 8.802, -14.772], [1.444, 2.535, -14.736], [-7.553, 15.775, -13.467], [-3.226, 7.3, -13.461], [-1.311, 9.426, -13.422], [-9.538, 13.214, -13.287], [-6.642, 8.582, -13.036], [-6.22, 12.427, -13.011], [-2.174, 3.979, -12.981], [1.722, 4.356, -12.908], [-0.533, 2.184, -12.817], [-4.503, 10.644, -12.807], [-8.379, 10.363, -12.775], [-0.025, 6.132, -12.76], [2.266, 2.267, -11.476], [-3.605, 6.239, -10.392], [-7.835, 14.614, -10.378], [0.003, 2.051, -10.192], [-0.702, 6.346, -10.155], [-4.898, 10.384, -10.147], [-7.861, 10.468, -10.111], [-4.167, 8.232, -8.72], [-8.319, 16.571, -8.708], [-4.171, 4.29, -8.674], [-0.1, 4.206, -8.714], [-8.32, 12.669, -8.67], [-4.218, 12.488, -8.68], [-6.256, 12.573, -7.243], [-10.417, 12.553, -7.301], [-2.1, 8.426, -7.298], [-6.27, 8.272, -7.316], [2.062, 4.18, -7.369], [-2.119, 4.124, -7.253], [-6.262, 10.42, -5.93], [-10.428, 10.486, -5.895], [-2.089, 6.279, -5.929], [-6.271, 6.265, -5.88], [-10.446, 14.64, -5.935], [2.088, 6.216, -5.911], [-4.176, 10.439, -4.326], [-8.351, 10.439, -4.326], [0.0, 6.264, -4.326], [-4.176, 6.264, -4.326], [-8.351, 14.615, -4.326], [0.0, 2.088, -4.326], [-8.351, 8.351, -2.748], [-8.351, 12.527, -2.748], [-4.176, 4.176, -2.748], [-4.176, 8.351, -2.748], [0.0, 0.0, -2.748], [0.0, 4.176, -2.748], [-6.264, 12.527, -1.374], [-10.439, 12.527, -1.374], [-2.088, 8.351, -1.374], [-6.264, 8.351, -1.374], [2.088, 4.176, -1.374], [-2.088, 4.176, -1.374], [-6.264, 10.439, 0.0], [-10.439, 10.439, 0.0], [-2.088, 6.264, 0.0], [-6.264, 6.264, 0.0], [-10.439, 14.615, 0.0], [2.088, 6.264, 0.0], [-4.176, 10.439, 1.579], [-8.351, 10.439, 1.579], [0.0, 6.264, 1.579], [-4.176, 6.264, 1.579], [-8.351, 14.615, 1.579], [0.0, 2.088, 1.579], [-8.351, 8.351, 3.158], [-8.351, 12.527, 3.158], [-4.176, 4.176, 3.158], [-4.176, 8.351, 3.158], [0.0, 0.0, 3.158], [0.0, 4.176, 3.158], [-6.264, 12.527, 4.531], [-10.439, 12.527, 4.531], [-2.088, 8.351, 4.531], [-6.264, 8.351, 4.531], [2.088, 4.176, 4.531], [-2.088, 4.176, 4.531], [-6.268, 10.467, 5.979], [-10.506, 10.45, 5.907], [-2.202, 6.279, 5.88], [-6.169, 6.208, 5.919], [-10.439, 14.595, 5.876], [2.129, 6.258, 5.911], [-0.046, 6.352, 7.365], [-8.409, 14.802, 7.508], [0.054, 1.965, 7.563], [-4.122, 10.342, 7.547], [-8.441, 10.453, 7.608], [-4.172, 6.681, 7.614], [-6.658, 8.317, 8.106], [0.015, 4.243, 8.832], [-4.151, 4.366, 8.767], [-8.025, 12.681, 8.964], [4.158, 4.183, 9.442], [-4.323, 10.126, 10.296], [-8.282, 9.863, 10.428], [-2.097, 4.311, 10.164], [-6.119, 11.946, 10.45], [-0.93, 2.275, 10.96], [-6.483, 8.101, 10.617], [-3.112, 7.059, 10.829], [1.531, 4.169, 10.753], [-7.009, 15.224, 10.898], [-9.465, 13.259, 10.993], [-1.005, 8.786, 11.03], [3.661, 4.218, 12.269], [-2.516, 10.429, 12.331], [-7.859, 11.648, 12.39], [0.804, 7.399, 12.369], [-4.687, 8.48, 12.352], [1.462, 2.22, 12.384], [-1.52, 5.396, 12.396], [-5.697, 13.588, 12.417], [-7.278, 8.933, 13.071], [-4.084, 5.823, 13.132], [-5.201, 11.038, 13.172], [-8.332, 14.255, 13.149], [1.102, 4.883, 13.204], [-0.929, 2.729, 13.474], [-2.005, 7.89, 13.274], [-10.365, 12.114, 13.243], [2.94, 4.99, 14.109], [-7.027, 10.75, 14.07], [-3.349, 11.306, 14.048], [-0.122, 8.161, 14.065], [-3.883, 7.645, 14.092], [-0.709, 4.626, 14.155], [-10.154, 13.963, 14.108], [-6.507, 14.445, 14.12], [-6.813, 12.605, 15.015], [-5.702, 7.336, 15.004], [0.568, 1.065, 15.094], [2.583, 3.225, 15.07], [-3.652, 9.479, 15.009], [-2.537, 4.278, 15.067], [-8.841, 10.467, 15.042], [-0.479, 6.396, 15.126], [-3.06, 6.886, 15.901], [-6.193, 9.993, 15.849], [-9.327, 13.126, 15.888], [0.074, 3.746, 15.953], [-1.005, 8.996, 15.876], [-4.148, 12.115, 15.84], [-7.271, 15.243, 15.913], [2.146, 5.852, 15.942], [-2.835, 8.714, 16.827], [-5.968, 11.824, 16.808], [-9.098, 14.948, 16.853], [0.316, 5.571, 16.895], [-3.363, 5.062, 16.856], [-6.489, 8.168, 16.802], [-9.613, 11.295, 16.84], [-0.211, 1.899, 16.881], [-1.527, 5.353, 17.807], [-4.663, 8.478, 17.772], [-7.784, 11.599, 17.778], [1.615, 2.203, 17.809], [0.602, 7.412, 17.803], [-2.538, 10.534, 17.774], [-5.665, 13.646, 17.784], [3.73, 4.25, 17.816], [-2.05, 7.893, 18.624], [-5.183, 11.008, 18.611], [-8.304, 14.134, 18.64], [1.09, 4.755, 18.672], [-4.176, 5.838, 18.64], [-7.305, 8.958, 18.608], [-10.426, 12.082, 18.638], [-1.03, 2.702, 18.656], [-3.875, 7.669, 19.572], [-7.005, 10.779, 19.572], [-10.125, 13.91, 19.595], [-0.741, 4.533, 19.6], [-0.223, 8.188, 19.589], [-3.357, 11.317, 19.57], [-6.476, 14.432, 19.585], [2.928, 5.048, 19.603], [-0.516, 6.36, 20.543], [-3.646, 9.488, 20.521], [-6.778, 12.603, 20.53], [2.625, 3.213, 20.544], [-2.571, 4.233, 20.541], [-5.707, 7.368, 20.524], [-8.832, 10.485, 20.536], [0.573, 1.095, 20.55], [-3.056, 6.877, 21.361], [-6.191, 10.01, 21.37], [-9.31, 13.122, 21.38], [0.081, 3.751, 21.391], [-0.997, 9.007, 21.382], [-4.146, 12.128, 21.365], [-7.254, 15.251, 21.385], [2.13, 5.87, 21.38], [-2.827, 8.69, 22.313], [-5.971, 11.825, 22.334], [-9.077, 14.94, 22.328], [0.304, 5.583, 22.334], [-3.339, 5.052, 22.329], [-6.504, 8.185, 22.31], [-9.608, 11.295, 22.342], [-0.228, 1.923, 22.332], [-1.516, 5.364, 23.295], [-4.663, 8.462, 23.236], [-7.793, 11.593, 23.306], [1.616, 2.201, 23.251], [0.61, 7.409, 23.298], [-2.55, 10.529, 23.236], [-5.673, 13.642, 23.3], [3.727, 4.26, 23.251]]}, "structure_relaxed_in_r2scan": {"lattice_angstrom": [[4.176, 4.176, 0.0], [-12.527, 12.527, 0.0], [4.917, -5.124, 41.466]], "species": ["Mo", "Mo", "Mo", "Mo", "Mo", "Mo", "Mo", "Mo", "C", "C", "C", "C", "C", "C", "C", "C", "Mo", "Mo", "Mo", "Mo", "Mo", "Mo", "Mo", "Mo", "Mo", "Mo", "Mo", "Mo", "Mo", "Mo", "Mo", "Mo", "As", "As", "As", "Ga", "As", "As", "As", "As", "Ga", "Ga", "Ga", "Ga", "Ga", "Sb", "Sb", "Sb", "Sb", "Sb", "Sb", "Ga", "Ga", "Ga", "Ga", "Ga", "Ga", "As", "As", "As", "As", "As", "As", "Ga", "Ga", "Ga", "Ga", "Ga", "Ga", "Sb", "Sb", "Sb", "Sb", "Sb", "Sb", "Ga", "Ga", "Ga", "Ga", "Ga", "Ga", "As", "As", "As", "As", "As", "As", "Ga", "Ga", "Ga", "Ga", "Ga", "Ga", "Sb", "Sb", "Sb", "Sb", "Sb", "Sb", "Ga", "Ga", "Ga", "Ga", "Ga", "Ga", "As", "As", "As", "As", "As", "As", "Ga", "Ga", "Ga", "Ga", "Ga", "Ga", "Sb", "Sb", "Sb", "Sb", "Sb", "Sb", "Ga", "Ga", "Ga", "Ga", "Ga", "Ga", "Ga", "As", "As", "Ga", "As", "Ga", "As", "Ga", "As", "As", "Mo", "Mo", "Mo", "Mo", "Mo", "Mo", "Mo", "Mo", "Mo", "Mo", "Mo", "Mo", "Mo", "Mo", "Mo", "Mo", "C", "C", "C", "C", "C", "C", "C", "C", "Mo", "Mo", "Mo", "Mo", "Mo", "Mo", "Mo", "Mo", "Mo", "Mo", "Mo", "Mo", "Mo", "Mo", "Mo", "Mo", "C", "C", "C", "C", "C", "C", "C", "C", "Mo", "Mo", "Mo", "Mo", "Mo", "Mo", "Mo", "Mo", "Mo", "Mo", "Mo", "Mo", "Mo", "Mo", "Mo", "Mo", "C", "C", "C", "C", "C", "C", "C", "C", "Mo", "Mo", "Mo", "Mo", "Mo", "Mo", "Mo", "Mo", "Mo", "Mo", "Mo", "Mo", "Mo", "Mo", "Mo", "Mo", "C", "C", "C", "C", "C", "C", "C", "C", "Mo", "Mo", "Mo", "Mo", "Mo", "Mo", "Mo", "Mo"], "cartesian_positions_angstrom": [[0.287, 1.589, -17.454], [-6.941, 13.015, -17.447], [-9.11, 10.968, -17.44], [-0.686, 6.727, -17.42], [-3.837, 9.869, -17.431], [-5.964, 7.859, -17.433], [-2.838, 4.685, -17.415], [2.404, 3.6, -17.403], [-8.296, 16.459, -16.533], [-8.76, 12.787, -16.502], [-2.01, 10.222, -16.507], [-2.523, 6.501, -16.499], [1.142, 7.032, -16.443], [-5.109, 13.32, -16.464], [-5.657, 9.695, -16.456], [0.588, 3.367, -16.393], [-10.642, 12.584, -15.676], [-2.243, 8.352, -15.657], [-8.514, 14.627, -15.598], [-4.357, 6.287, -15.565], [-5.368, 11.521, -15.509], [-7.46, 9.419, -15.512], [0.878, 5.199, -15.518], [-1.249, 3.151, -15.464], [-7.964, 11.913, -14.826], [3.405, 4.755, -14.83], [0.245, 7.9, -14.79], [-2.867, 10.965, -14.794], [-6.025, 14.184, -14.81], [-1.713, 5.718, -14.769], [-4.82, 8.768, -14.785], [1.471, 2.541, -14.691], [-7.499, 15.817, -13.433], [-3.16, 7.363, -13.388], [-1.365, 9.378, -13.37], [-9.551, 13.209, -13.278], [-6.63, 8.6, -13.053], [-6.191, 12.419, -13.044], [-2.186, 3.969, -12.977], [1.732, 4.341, -12.884], [-0.489, 2.188, -12.794], [-4.546, 10.52, -12.79], [-8.45, 10.36, -12.751], [-0.032, 6.171, -12.75], [2.361, 2.25, -11.461], [-3.579, 6.236, -10.37], [-7.758, 14.625, -10.326], [0.061, 2.041, -10.207], [-0.694, 6.338, -10.159], [-4.915, 10.384, -10.15], [-7.869, 10.475, -10.115], [-4.187, 8.241, -8.709], [-8.328, 16.584, -8.687], [-4.183, 4.281, -8.67], [-0.097, 4.191, -8.705], [-8.324, 12.667, -8.65], [-4.225, 12.494, -8.665], [-6.26, 12.571, -7.222], [-10.427, 12.554, -7.282], [-2.112, 8.42, -7.287], [-6.278, 8.257, -7.296], [2.057, 4.179, -7.355], [-2.123, 4.118, -7.251], [-6.26, 10.411, -5.933], [-10.431, 10.484, -5.889], [-2.092, 6.27, -5.938], [-6.271, 6.254, -5.868], [-10.446, 14.643, -5.926], [2.088, 6.214, -5.905], [-4.176, 10.439, -4.326], [-8.351, 10.439, -4.326], [0.0, 6.264, -4.326], [-4.176, 6.264, -4.326], [-8.351, 14.615, -4.326], [0.0, 2.088, -4.326], [-8.351, 8.351, -2.748], [-8.351, 12.527, -2.748], [-4.176, 4.176, -2.748], [-4.176, 8.351, -2.748], [0.0, 0.0, -2.748], [0.0, 4.176, -2.748], [-6.264, 12.527, -1.374], [-10.439, 12.527, -1.374], [-2.088, 8.351, -1.374], [-6.264, 8.351, -1.374], [2.088, 4.176, -1.374], [-2.088, 4.176, -1.374], [-6.264, 10.439, 0.0], [-10.439, 10.439, 0.0], [-2.088, 6.264, 0.0], [-6.264, 6.264, 0.0], [-10.439, 14.615, 0.0], [2.088, 6.264, 0.0], [-4.176, 10.439, 1.579], [-8.351, 10.439, 1.579], [0.0, 6.264, 1.579], [-4.176, 6.264, 1.579], [-8.351, 14.615, 1.579], [0.0, 2.088, 1.579], [-8.351, 8.351, 3.158], [-8.351, 12.527, 3.158], [-4.176, 4.176, 3.158], [-4.176, 8.351, 3.158], [0.0, 0.0, 3.158], [0.0, 4.176, 3.158], [-6.264, 12.527, 4.531], [-10.439, 12.527, 4.531], [-2.088, 8.351, 4.531], [-6.264, 8.351, 4.531], [2.088, 4.176, 4.531], [-2.088, 4.176, 4.531], [-6.239, 10.481, 6.002], [-10.462, 10.45, 5.92], [-2.2, 6.273, 5.881], [-6.173, 6.22, 5.945], [-10.428, 14.592, 5.878], [2.133, 6.256, 5.903], [-0.04, 6.3, 7.364], [-8.385, 14.8, 7.5], [0.05, 1.955, 7.542], [-4.13, 10.036, 7.581], [-8.406, 10.394, 7.644], [-4.119, 6.649, 7.685], [-6.673, 8.146, 8.055], [0.005, 4.201, 8.852], [-4.19, 4.288, 8.77], [-8.043, 12.674, 8.966], [4.114, 4.186, 9.437], [-4.318, 10.166, 10.308], [-8.278, 9.858, 10.428], [-2.134, 4.24, 10.179], [-6.18, 11.928, 10.482], [-0.895, 2.224, 10.908], [-6.526, 8.07, 10.616], [-3.23, 7.038, 10.744], [1.542, 4.201, 10.767], [-7.015, 15.22, 10.892], [-9.519, 13.237, 10.991], [-1.041, 8.709, 11.019], [3.657, 4.173, 12.297], [-2.527, 10.401, 12.347], [-7.894, 11.643, 12.413], [0.762, 7.325, 12.405], [-4.721, 8.497, 12.351], [1.414, 2.224, 12.409], [-1.618, 5.434, 12.37], [-5.69, 13.59, 12.414], [-7.276, 8.925, 13.096], [-4.09, 5.816, 13.141], [-5.217, 11.046, 13.144], [-8.35, 14.255, 13.165], [1.102, 4.892, 13.229], [-0.933, 2.731, 13.435], [-2.027, 7.906, 13.262], [-10.39, 12.119, 13.252], [2.945, 4.996, 14.105], [-7.029, 10.756, 14.062], [-3.358, 11.302, 14.031], [-0.145, 8.161, 14.067], [-3.899, 7.651, 14.069], [-0.74, 4.637, 14.099], [-10.177, 13.974, 14.102], [-6.512, 14.45, 14.104], [-6.821, 12.612, 15.006], [-5.717, 7.339, 15.008], [0.563, 1.057, 15.096], [2.574, 3.23, 15.074], [-3.683, 9.488, 15.011], [-2.548, 4.268, 15.048], [-8.842, 10.47, 15.04], [-0.513, 6.393, 15.107], [-3.07, 6.879, 15.884], [-6.192, 10.0, 15.855], [-9.327, 13.138, 15.891], [0.066, 3.76, 15.924], [-1.016, 8.994, 15.868], [-4.16, 12.126, 15.828], [-7.278, 15.253, 15.909], [2.132, 5.863, 15.932], [-2.865, 8.709, 16.793], [-5.99, 11.823, 16.782], [-9.123, 14.949, 16.829], [0.282, 5.568, 16.857], [-3.383, 5.044, 16.828], [-6.512, 8.158, 16.774], [-9.628, 11.29, 16.815], [-0.227, 1.9, 16.846], [-1.548, 5.361, 17.796], [-4.676, 8.48, 17.751], [-7.794, 11.608, 17.763], [1.599, 2.214, 17.799], [0.598, 7.408, 17.784], [-2.544, 10.535, 17.753], [-5.672, 13.645, 17.766], [3.727, 4.254, 17.797], [-2.042, 7.916, 18.58], [-5.176, 11.035, 18.591], [-8.298, 14.154, 18.605], [1.091, 4.777, 18.624], [-4.168, 5.855, 18.608], [-7.298, 8.981, 18.569], [-10.416, 12.099, 18.606], [-1.024, 2.717, 18.617], [-3.86, 7.698, 19.527], [-6.993, 10.812, 19.536], [-10.11, 13.94, 19.553], [-0.725, 4.558, 19.557], [-0.211, 8.215, 19.544], [-3.336, 11.344, 19.524], [-6.457, 14.461, 19.546], [2.935, 5.073, 19.554], [-0.515, 6.377, 20.49], [-3.644, 9.504, 20.472], [-6.776, 12.627, 20.489], [2.628, 3.231, 20.495], [-2.565, 4.25, 20.488], [-5.703, 7.381, 20.47], [-8.822, 10.496, 20.496], [0.575, 1.111, 20.492], [-3.067, 6.873, 21.29], [-6.193, 10.013, 21.311], [-9.313, 13.126, 21.316], [0.073, 3.748, 21.324], [-1.012, 9.009, 21.317], [-4.158, 12.132, 21.293], [-7.267, 15.266, 21.315], [2.116, 5.872, 21.309], [-2.845, 8.684, 22.252], [-5.99, 11.815, 22.281], [-9.092, 14.94, 22.27], [0.278, 5.57, 22.27], [-3.364, 5.045, 22.27], [-6.519, 8.182, 22.25], [-9.632, 11.29, 22.279], [-0.246, 1.916, 22.268], [-1.53, 5.372, 23.22], [-4.662, 8.476, 23.166], [-7.804, 11.611, 23.247], [1.608, 2.215, 23.178], [0.611, 7.408, 23.212], [-2.542, 10.537, 23.17], [-5.672, 13.648, 23.221], [3.725, 4.271, 23.185]]}}], "notes_on_the_results": {"notes": ["at electron barriers under 0.19 eV the Fermi level is inside r²SCAN's own conduction band, whose electrons may hold the barrier up", "the search could add or remove atoms at the chemical potentials given, as if from a reservoir, and the interface energy includes what that gained; had the two crystals been their only source, with pure elements left over or the alloy's proportions shifted, the same cells would give 1.75 J/m², or less if those elements reacted in turn", "along (001) this ordered alloy is a stack of pure planes, and the search tried only three of each face's four endings, so which parent compound's layer meets the contact, and a surplus of up to a plane, may come from that limit or from only a slight preference"]}, "run_times": ["structure search with the learned potential PET-MAD (243 atoms): 1,128 s on 16 vCPUs (AMD EPYC).", "r²SCAN relaxation in our DFT code (243 atoms): 896 s on 60 vCPUs (AMD EPYC).", "r²SCAN single point in our DFT code (243 atoms): 1,202 s on 60 vCPUs (AMD EPYC)."]}